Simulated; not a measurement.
{"formula": "CaLa3Al2", "space_group": "Pmc2_1", "property": "magnetic ground state among collinear orders", "method": {"name": "r²SCAN", "program": "dft", "known_error": "On metals with no moment on V to Ni or in an f shell in our tests, it told rightly whether a magnet has a net moment or is an antiferromagnet in 4 of 7, gave moments to 7 of 18 that have no magnetic order, and made weak magnets' moments several times too large. Its competing phases and elements may have used any of our builds. Put on one zero, their energies agreed within 0.13 meV per atom in nine of ten, but about one magnetic run in fifty ended in another state."}, "notes": ["The moments are spins alone, and a site's is that within a sphere whose radius is about 0.4 of its atom's shortest bond.", "A label such as La1 counts that element's sites, in the structure's order.", "The polarisation is averaged over about 0.1 eV."], "caution": "Some of these results are doubtful; see the notes after them.", "structure": {"cell": {"a": 5.427, "b": 9.698, "c": 6.973}, "sites": [["Ca", "2a", 0, 0.026, 0], ["La", "2a", 0, 0.3294, 0.2839], ["La", "2b", 0.5, 0.1677, 0.7317], ["La", "2b", 0.5, 0.4646, 0.0153], ["Al", "2a", 0, 0.3402, 0.7743], ["Al", "2b", 0.5, 0.1569, 0.2419]], "relaxed_in": "r²SCAN", "starting_structure": "a calculated one from the Alexandria database"}, "values": {"magnetic_order": "ferromagnetic", "kind_of_order_is_decided_in_this_method": false, "net_moment_μB_per_formula_unit": 0.31, "magnetisation_T": 0.02, "site_moments_μB": {"La1": 0.04, "La3": 0.09}, "spin_polarisation_at_fermi_level_percent": 17, "list_of_orders": [{"order": "parallel spins", "energy_meV_per_magnetic_atom": 0}, {"order": "no moments", "energy_meV_per_magnetic_atom": 1.1}]}, "ground_state": {"method": "r²SCAN", "program": "dft", "energy_above_hull_meV_per_atom": 30}, "notes_on_the_results": {"notes": ["By their coarse meshes of k-points, the list's energies can be several meV off.", "The magnetic order is undecided, since the lowest states are too close to rank with confidence. One of them has no moments, and the values are for another. DFT often gives a metal weak moments that the real one lacks, so this one's may not be real.", "This is the lowest state found from eight collinear starts. The list's distances and energies, per magnetic atom, are from rougher runs with fewer k-points, on the structure relaxed from parallel spins. With the full k-points, and relaxed only where that promised a gain, the best other state lies 0.7 meV per magnetic atom higher. Most of the moment lies outside the spheres of the atoms that count as magnetic, so these energies aren't couplings between those atoms' spins. The atoms that count as magnetic here are 1/3 of the La."]}}